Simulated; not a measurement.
{"formula": "HfTiMnCo", "space_group": "F-43m", "property": "Bader charges", "method": {"name": "r²SCAN, with Bader's analysis of the density", "program": "our DFT code", "known_error": "In our tests on over 100 crystals, our DFT code's and VASP's mean charges of an element differed by 0.01 e in the median, and by about 0.3 e at most, in perchlorates, where our DFT code's match a calculation with all the electrons."}, "notes": ["A Bader charge is not an oxidation state: in a salt it's usually smaller, and in an alloy it also counts how the atoms share the space.", "Our own script averages the atoms' charges, and gives any maximum of the density on a bond between two like atoms of a non-metal or metalloid to those atoms.", "Electrons between the atoms, as in an electride, count as an atom's unless the density has a maximum there.", "The values leave out spin–orbit coupling.", "The remaining notes are on the crystal's structure and ground state.", "r²SCAN puts the magnetic metals Cr, Fe and Co too low in energy beside many of their compounds, so one that has been made can seem unstable, most of all where that element is among its competing phases.", "r²SCAN can give a metal moments that are too large, or that the real one lacks, and can choose the wrong order."], "values": {"mean_charges_e": {"Hf": 1.21, "Ti": 1.26, "Mn": -1.11, "Co": -1.36}, "mean_basin_volumes_Å3": {"Hf": 13.6, "Ti": 10.1, "Mn": 16.5, "Co": 16.8}}, "structure": {"cell": {"a": 6.112}, "sites": [["Hf", "4a", 0, 0, 0], ["Ti", "4b", 0.5, 0.5, 0.5], ["Mn", "4c", 0.25, 0.25, 0.25], ["Co", "4d", 0.75, 0.75, 0.75]], "relaxed_in": "r²SCAN", "starting_structure": "a calculated one from the Alexandria database"}, "ground_state": {"method": "r²SCAN", "program": "our DFT code", "energy_above_hull_meV_per_atom": 85, "magnetic_order": "antiferromagnetic"}, "run_times": {"this_property": ["Our DFT code, r²SCAN single point with Bader charges (8 atoms, 768 k-points, spin-polarised): 5.5 min on 4 vCPUs (Intel Xeon)."]}}